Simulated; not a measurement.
{"formula": "HfMn4B2", "space_group": "Cmmm", "property": "relaxed structure and formation energy", "method": {"name": "r²SCAN", "program": "dft", "known_error": "On magnetic metals in our tests, it missed measured formation enthalpies by 0.08 eV per atom and volumes by 2% on average. Its competing phases and elements may have used any of our builds. Put on one zero, their energies agreed within 0.13 meV per atom in nine of ten, but about one magnetic run in fifty ended in another state."}, "notes": ["A learned potential took the relaxation's first steps, and DFT finished it. No distortion of lower symmetry was looked for, except any that an order of spins or orbitals brings, so the crystal may be unstable against one.", "The values with spin–orbit coupling rest on a further run, with no atom moved and the spins started along c. All the others leave it out.", "The hull is built from a list of measured and predicted phases of these elements, in the same method. Most of those were relaxed by a learned potential and then loosely by DFT, which in a few left the potential's cell as it was.", "In our tests the cohesive energies of 22 transition metals missed by 0.4 eV per atom on average, and a compound carries its elements' errors in proportion.", "The states at the Fermi level are averaged over about 0.1 eV.", "A label such as Mn1 counts that element's sites, in the structure's order.", "Our list of phases has no other structure of this formula, so none was compared.", "r²SCAN can give a metal moments that are too large, or that the real one lacks, and can choose the wrong order."], "values": {"formation_energy_eV_per_atom": -0.35, "energy_above_hull_meV_per_atom": 108, "cohesive_energy_eV_per_atom": 4.87, "band_gap_eV": 0.0, "states_at_fermi_level_per_eV_per_atom": 0.39, "unenhanced_sommerfeld_coefficient_mJ_per_K2_per_mol_of_atoms": 0.93, "density_g_per_cm3": 8.72, "volume_Å3_per_atom": 11.42, "magnetic_order": "antiferromagnetic", "kind_of_order_is_decided_in_this_method": true, "net_moment_μB_per_formula_unit": 0.0, "formation_energy_with_spin_orbit_eV_per_atom": -0.351, "band_gap_with_spin_orbit_eV": 0.0, "states_at_fermi_level_with_spin_orbit_per_eV_per_atom": 0.4, "dimensions_of_bonding": 3, "is_polar": false, "nearest_neighbours_Å": {"B–B": 1.78, "Mn–B": 2.22, "Hf–B": 2.62}, "neighbours": {"Hf": "8 B at 2.62 Å, 8 Mn (4 at 2.85 and 4 at 2.94 Å) and 4 Hf (2 at 3.37 and 2 at 3.58 Å)", "Mn1": "2 B at 2.28 Å, 8 Mn (4 at 2.46, 2 at 2.63 and 2 at 2.68 Å) and 2 Hf at 2.85 Å", "Mn2": "2 B at 2.22 Å (99° apart), 8 Mn (4 at 2.46, 2 at 2.59 and 2 at 2.68 Å) and 2 Hf at 2.94 Å", "B": "1 B at 1.78 Å, 4 Mn (2 at 2.22 and 2 at 2.28 Å) and 4 Hf at 2.62 Å"}, "lowest_mixture_of_other_formulas": [{"formula": "Mn", "share_of_atoms": 0.571}, {"formula": "HfB2", "space_group": "P6/mmm", "share_of_atoms": 0.429, "formation_energy_eV_per_atom": -1.07, "structure_is_from": "the Materials Project"}], "energy_above_that_mixture_meV_per_atom": 108}, "structure": {"cell": {"a": 3.371, "b": 13.238, "c": 3.582}, "sites": [["Hf", "2a", 0, 0, 0], ["Mn", "4i", 0, 0.3265, 0], ["Mn", "4j", 0, 0.1758, 0.5], ["B", "4j", 0, 0.4328, 0.5]], "relaxed_in": "r²SCAN", "before_relaxation": {"source": "a calculated one from the Alexandria database", "space_group": "Cmmm", "cell": {"a": 3.406, "b": 13.092, "c": 3.356}, "sites": [["Hf", "2a", 0, 0, 0], ["Mn", "4i", 0, 0.3227, 0], ["Mn", "4j", 0, 0.1747, 0.5], ["B", "4j", 0, 0.4308, 0.5]]}}, "notes_on_the_results": {"notes": ["The formation energy is relative to hcp Hf, antiferromagnetic δ-Mn (lower in r²SCAN than its usual form) and α-rhombohedral B."]}, "run_times": {"relaxation_and_ground_state": ["The learned potential PET-OMat, first guess at the structure, which DFT may not use (7 atoms): 9 s on 4 vCPUs (AMD EPYC).", "r²SCAN single point, 19 runs (7 atoms): from 8 s (128 k-points, spin-polarised) to 52 s (512 k-points, spin-polarised, light settings) on 4 vCPUs, summing to 6.1 min.", "r²SCAN single point, 27 runs (spin-polarised): from 7 s to 37 s (both of those: 14 atoms, 288 k-points, light settings) on 16 vCPUs, summing to 6.3 min.", "r²SCAN relaxation, 10 runs (spin-polarised): from 13 s (7 atoms, 512 k-points, 8 steps) to 55 s (14 atoms, 270 k-points, 10 steps) on 16 vCPUs (AMD EPYC), summing to 3.4 min.", "r²SCAN single point with band energies (14 atoms, 576 k-points, bands at 264 k-points, spin-polarised): 34 s on 16 vCPUs (AMD EPYC).", "r²SCAN single point with density of states (14 atoms, 144 k-points, 1,152-point k-mesh for the density of states, spin-polarised): 18 s on 16 vCPUs (AMD EPYC).", "r²SCAN+SOC single point with density of states (14 atoms, 144 k-points, 1,152-point k-mesh for the density of states): 80 s on 16 vCPUs (Intel Xeon).", "Together these used 3.6 vCPU-hours."]}}